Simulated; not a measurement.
{"formula": "Sr2CdPtO6", "space_group": "P2_1/c", "property": "plasma frequency and Fermi velocity", "method": {"name": "r²SCAN", "program": "The DFT code and BoltzTraP2 26.3.1", "known_error": "In our tests on 28 metals, its plasma frequencies missed the measured ones by 13% in the median and were mostly too high, most of all in the magnets Fe and FeSn, at 1.7 and 2.6 times the measured."}, "notes": ["BoltzTraP2 interpolated the bands from 1548 irreducible k-points. The sums over the Fermi surface are at 300 K, without spin–orbit coupling. The plasma frequency is Drude's, unscreened. All electrons are taken to have one mean free path λ, which isn't calculated. Correlations that make electrons heavier are left out.", "These are the figures of the magnetic order that is given, and can change much with that order.", "The remaining notes are on the crystal's structure and ground state.", "Without a U, r²SCAN can turn an insulating oxide or halide with moments into a metal.", "The magnetic orders were compared without spin–orbit coupling, which is strong on Pt, and can change which is lowest.", "r²SCAN can give a metal moments that are too large, or that the real one lacks, and can choose the wrong order."], "caution": "The crystal's structure or ground state is in some doubt; see the notes after the results.", "values": {"plasma_frequency_eV": 0.99, "rms_fermi_velocity_1e5_m_per_s": 1.1, "resistivity_times_mean_free_path_1e-16_ohm_m2": 59.1, "lowest_plasma_frequency_eV": 0.93, "highest_plasma_frequency_eV": 1.1, "resistivity_times_mean_free_path_along_best_axis_1e-16_ohm_m2": 49.8, "resistivity_times_mean_free_path_along_worst_axis_1e-16_ohm_m2": 66.6, "spin_polarisation_of_current_percent": -100}, "structure": {"cell": {"a": 5.719, "b": 5.865, "c": 9.91, "beta": 124.96}, "sites": [["Sr", "4e", 0.2604, 0.0492, 0.7498], ["Cd", "2a", 0, 0, 0], ["Pt", "2d", 0.5, 0, 0.5], ["O", "4e", 0.1825, 0.0275, 0.2676], ["O", "4e", 0.2648, 0.6872, 0.0407], ["O", "4e", 0.3644, 0.225, 0.0486]], "relaxed_in": "r²SCAN", "starting_structure": "a calculated one from the Alexandria database"}, "ground_state": {"method": "r²SCAN", "program": "dft", "energy_above_hull_meV_per_atom": 56, "magnetic_order": "ferromagnetic"}, "notes_on_the_results": {"notes": ["The plasma frequency is 1.10 eV normal to the ab plane, 0.94 along b and 0.93 along a, with a root mean square of 0.99.", "The resistivity times λ is 49.8 × 10⁻¹⁶ Ω m² normal to the ab plane, 63.8 along a and 66.6 along b, with a harmonic mean of 59.1.", "The mean plasma frequency is 0.01 eV for the majority spin and 0.99 eV for the minority spin, which add in squares. In these sums the two spins have 0.00 and 0.43 states per eV and atom. With one relaxation time, the current's spin polarisation is 100%, in favour of the minority spin.", "The remaining notes are on the crystal's structure and ground state.", "Spin–orbit coupling takes the ground state's density of states at the Fermi level from 0.47 to 0.22 per eV per atom.", "By the formula's charges, its Pt has four 5d electrons, and in an octahedron spin–orbit coupling usually leaves such an ion with no moment (J = 0). So the real crystal may well have no moments on Pt, and no order of them. In our tests K₂OsBr₆ and Ba₂YIrO₆ kept their moments even with the coupling, though both are really non-magnetic (Warzanowski et al., doi:10.1103/PhysRevB.108.125120, 2023; and Hammerath et al., arXiv:1707.06027, 2017)."]}, "run_times": {"this_property": ["r²SCAN single point with band energies, 9 runs (20 atoms, 480 k-points, spin-polarised): from 49 s (bands at 320 k-points) to 2.9 min (bands at 516 k-points) on 16 vCPUs, summing to 15 min.", "BoltzTraP2, band interpolation and Boltzmann transport, 4 runs (20 atoms, 9 bands): from 5 s (84 irreducible k-points) to 15 s (1,548 irreducible k-points) on 4 vCPUs (AMD EPYC), summing to 31 s.", "Together these used 4.0 vCPU-hours."]}}